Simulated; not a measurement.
{"title": "Diffusion of Ca through Ru₂Al₃, by Al vacancies", "series": ["Ca in intermetallic compounds, on a host atom's site", "Guests in Ru₂Al₃, on the Al site"], "method": "Plane-wave PAW DFT in our DFT code, in a neutral periodic cell of the ideal crystal, of fixed size, at 0 K, with no zero-point energy or spin–orbit coupling. The learned potential PET-MAD-S 1.6 proposed starting structures, and gives none of the values. r²SCAN relaxed them with quicker settings: a 2×2×2 k-mesh, a smearing of 0.2 eV, coarser grids, larger cores for a host's late metals, and plane waves that fade out around 390 eV. r²SCAN's energies are single points at those structures, on a 5×5×5 mesh (interpolated from a coarser one) with that cutoff at 450 eV and a search for lower electronic and magnetic states, and are extrapolated from a smearing of 0.1 eV to none. PBEsol, RPBE and optB86b-vdW gave single points on the coarse mesh, with spin only where r²SCAN has moments and with those structures stretched to each one's own lattice, and take r²SCAN's correction for the mesh.", "search": "The potential found 21 forms and tried 83 paths between them. r²SCAN then made 24 relaxations, screened the saddles that could matter by single points, and made 3 climbing-image elastic bands, from bent starts. No saddle's vibrations were calculated. The search allows one vacancy, within 5.0 Å of the guest, and at most one host atom on a wrong site, so it leaves out clusters of vacancies. This is diffusion through the perfect lattice, while in a real film grain boundaries are often much faster.", "definitions": "The migration barrier is the highest saddle of the lowest path found on which the guest can travel without end, over the defect's lowest form. The pair has to travel as a whole, so the vacancy must also get round the guest, or leave it and come back. A binding energy is positive where the two attract. The activation energies are the highest saddle over the lone guest on its site, with and without the cost of making the vacancy, and hold at low temperature while few guests are paired. But where a vacancy costs less than the binding energy, most guests on these sites are paired in equilibrium, so the one with equilibrium vacancies counts from the pair, and equals the migration barrier. Clusters aren't allowed for. A guest that prefers another sort of site has to pay that difference too. A removed host atom goes to a reservoir at either of two limits. Each is where the host meets that pure element (hexagonal close-packed Ru; face-centred cubic Al) or, if that comes first, where the other element's vacancies cost nothing. Each method has its own limits, which are named as in r²SCAN. These are outer bounds, which ignore antisites, the host's other compounds and any that the guest would form. A relaxation volume is by how much the defect would swell the crystal at a fixed shape (which the bulk modulus also assumes), and directions are on the conventional cell's three axes.", "known_errors": "Against measurements, the main method's activation energies with equilibrium vacancies, taken at a pure element's chemical potential or midway between the two and not at these records' narrower limits, were 51% off on average (2.25 eV, and at worst 101% too high, for Mo in MoSi₂) for 10 cases in TiC, ZrC, NbC, NiAl, MoSi₂, TiSi₂, CoSi₂ and TiN, and 9 were too high. That misses our mark for the values. The other functionals erred alike. The cell's size and the search's limits explain a part. The rest, which wasn't tested, is probably that real samples are off stoichiometry, and diffuse by clusters of defects or along boundaries. So diffusion in a real film may be many decades faster. The barrier wasn't checked apart from the other terms. In tests, a final mesh 1.6 times as dense moved 9 barriers by 0.01 eV on average (0.4% of their size, and 0.03 eV at most), and 21 vacancies' formation energies by 0.03 eV on average (1.4% of their size, and 0.13 eV at most). Cells of twice the size moved 14 barriers by 0.09 eV on average (3.0% of their size, and 0.39 eV at most), and 12 vacancies' formation energies by 0.07 eV on average (2.3% of their size, and 0.29 eV at most). VASP in our DFT code's place moved 7 barriers by 0.01 eV on average (0.3% of their size, and 0.02 eV at most), and 4 vacancies' formation energies by 0.01 eV on average (0.3% of their size, and 0.02 eV at most). The search can miss a lower path or form. Of 53 routes that a test searched again, twice as hard and with other potentials, 4 ended with a saddle or a resting form over 0.1 eV lower, and 2 with one that much higher, by up to 23% of the barrier. Binding energies are less sure in proportion. The denser mesh moved 7 of them by 0.03 eV on average (9% of their size, and 0.06 eV at most), and the larger cells moved 10 by 0.04 eV (10%, and 0.14 eV at most).", "doubts": ["Some of these results are doubtful; see the notes after them."], "host": {"name": "Ru₂Al₃", "structure": "Os₂Al₃ type", "space_group": "I4/mmm (139)", "r²SCAN lattice constants, Å": [3.077, 3.077, 14.287], "r²SCAN bulk modulus, GPa": 194, "supercell": "125 sites, at least 13.01 Å from their images", "formation energy, eV per atom": {"r²SCAN": -0.77, "PBEsol": -0.67, "RPBE": -0.67, "optB86b-vdW": -0.67}, "r²SCAN mean Bader charges, e": {"Ru": -2.96, "Al": 1.98}, "r²SCAN chemical potentials, in eV from the pure elements'": {"Ru-rich": {"Ru": 0.0, "Al": -1.28}, "Al-rich": {"Ru": -1.91, "Al": 0.0}}}, "values": {"migration barrier, eV": {"r²SCAN": 1.76, "PBEsol": 1.57, "RPBE": 1.53, "optB86b-vdW": 1.51}, "vacancy's formation energy, eV": {"against pure Al": {"r²SCAN": 3.28, "PBEsol": 3.15, "RPBE": 2.89, "optB86b-vdW": 2.98}, "Ru-rich": {"r²SCAN": 2.0, "PBEsol": 2.03, "RPBE": 1.77, "optB86b-vdW": 1.87}, "Al-rich": {"r²SCAN": 3.28, "PBEsol": 3.15, "RPBE": 2.89, "optB86b-vdW": 2.98}}, "activation energy with equilibrium vacancies, eV": {"Ru-rich": {"r²SCAN": 3.1, "PBEsol": 2.98, "RPBE": 2.74, "optB86b-vdW": 2.85}, "Al-rich": {"r²SCAN": 4.37, "PBEsol": 4.09, "RPBE": 3.87, "optB86b-vdW": 3.96}}, "binding energy of the lowest pair, eV": {"r²SCAN": 0.66, "PBEsol": 0.62, "RPBE": 0.56, "optB86b-vdW": 0.53}, "activation energy at a fixed concentration of vacancies, eV": {"r²SCAN": 1.1, "PBEsol": 0.95, "RPBE": 0.97, "optB86b-vdW": 0.98}, "the path's highest hop that moves the guest": {"in which": "the guest moves 1.89 Å", "its top over the lowest pair, eV": {"r²SCAN": 0.31, "PBEsol": 0.3, "RPBE": 0.29, "optB86b-vdW": 0.31}}, "directions": "That barrier is for travel within the (0 0 1) plane or any equivalent. A vacancy that goes further than 5.0 Å from the guest wasn't tried, and might open more directions at that barrier.", "migration barrier in all three dimensions (an upper bound), eV": {"r²SCAN": 3.96, "PBEsol": 3.83, "RPBE": 3.52, "optB86b-vdW": 3.63}, "agreement": "r²SCAN, PBEsol, RPBE and optB86b-vdW put the migration barrier from 1.51 to 1.76 eV, a spread of 14% of r²SCAN's value."}, "rates": {"about": "Each is log₁₀ of a rate in s⁻¹, as ν exp(−E/kT) with that functional's energy. ν is 6.7 THz, the frequency in a sine-shaped well of the limiting hop's r²SCAN height, length and mass. That leaves out the entropy and the number of equivalent hops, which can add two or more decades, and an error of 0.1 eV is 0.75 decades at 400 °C.", "one pair's passages over the highest saddle": {"100 °C": {"r²SCAN": -10.9, "PBEsol": -8.3, "RPBE": -7.9, "optB86b-vdW": -7.5}, "400 °C": {"r²SCAN": -0.3, "PBEsol": 1.1, "RPBE": 1.3, "optB86b-vdW": 1.6}, "800 °C": {"r²SCAN": 4.6, "PBEsol": 5.5, "RPBE": 5.6, "optB86b-vdW": 5.8}}}, "the lowest form, in r²SCAN": {"form": "The guest is on a site of Al, 0.41 Å from its centre. Empty site: Al (2.3 Å from the guest).", "guest's nearest atoms' distances, Å": {"Ru": [2.65, 2.75, 2.75, 2.78, 2.95], "Al": [2.73, 2.73, 2.87, 2.9, 2.9, 3.07, 3.26, 3.26]}, "guest's Bader charge, e": 1.15, "guest's Bader volume, Å³": 11.2, "guest's moment, μB": 0.0, "relaxation volume, Å³": 3.8, "atoms around the guest (x y z from it, Å)": "Ru -1.38 1.38 1.80; Al 1.85 1.41 -1.42; Al -1.41 -1.85 -1.42; Ru -1.38 -1.77 1.59; Ru 1.77 1.38 1.59; Ru 0.24 -0.24 -2.76; Al 1.78 -1.78 -1.37; Al -2.88 -0.19 0.28; Al 0.19 2.88 0.28; Ru 1.77 -1.77 1.57; Al 0.25 -0.25 3.05; Al 3.24 -0.20 0.29; Al 0.20 -3.24 0.29"}, "the highest saddle, in r²SCAN": {"on a hop in which": "an atom of Al moves 2.67 Å", "that atom's nearest atoms' distances, Å": {"Ru": [2.43, 2.52, 2.87, 3.09], "Al": [2.52, 2.53, 2.72], "Ca": [2.71]}, "guest's nearest atoms' distances, Å": {"Ru": [2.64, 2.68, 2.68, 2.74, 2.83], "Al": [2.71, 2.75, 2.75, 2.82, 2.9, 2.99, 3.01, 3.07]}, "guest's Bader charge, e": 1.07, "guest's Bader volume, Å³": 10.5, "guest's moment, μB": 0.0, "relaxation volume, Å³": 5.2, "atoms around the guest (x y z from it, Å)": "Ru -1.54 1.59 1.44; Ru 1.70 -1.56 1.37; Ru -1.55 -1.63 1.45; Al 2.42 0.92 -0.82; Ru 1.67 1.58 1.50; Al -1.56 1.61 -1.59; Al -1.54 -1.63 -1.58; Al 1.72 -1.60 -1.56; Ru 0.09 -0.01 -2.83; Al 0.07 -0.03 2.90; Al 0.14 2.99 0.07; Al -3.01 -0.02 0.12; Al 0.08 -3.06 0.11"}, "path": {"about": "Energies here are r²SCAN's with the quicker settings, over form A, which is the lowest with the final ones. These hops can be repeated without end, and each round advances the guest by 1.54 Å along [0 1 0] on average.", "forms": {"A": {"energy, eV": 0.0, "form": "The guest is on a site of Al, 0.41 Å from its centre. Empty site: Al (2.3 Å from the guest)."}, "B": {"energy, eV": 0.89, "form": "The guest is on a site of Al, 0.07 Å from its centre. Empty site: Al (3.0 Å from the guest)."}}, "hops": [{"from": "A", "to": "B", "in which": "an atom of Al moves 2.67 Å", "top, eV": 1.77}, {"from": "B", "to": "A", "in which": "an atom of Al moves 2.67 Å", "top, eV": 1.77}, {"from": "A", "to": "A", "in which": "the guest moves 1.89 Å", "top, eV": 0.31}]}, "notes_on_the_results": {"doubts": ["A host atom's hop limits the path, and atoms can take wrong sites well under its top. Cycles with two host atoms on wrong sites weren't tried, so the barrier is an upper bound."]}, "run_times": ["r²SCAN relaxation of the perfect supercell, in our DFT code (125 atoms): 48 s on 16 vCPUs (AMD EPYC).", "r²SCAN single points at the full cutoff, on the fine mesh with a search for lower electronic states, and on the coarse mesh, in our DFT code, 7 runs (124 to 125 atoms): 29 to 39 s each on one H100.", "single points in PBEsol, RPBE, optB86b-vdW, in our DFT code, 4 runs (124 to 125 atoms): 12 to 21 s each on one H100.", "relaxations of a reference crystal or molecule in each functional, in our DFT code, 8 runs (1 to 5 atoms): 5 to 53 s each on 8 vCPUs (AMD EPYC, Intel Xeon 6975P-C).", "a search for forms and paths with the learned potential PET-MAD-S 1.6, which only proposes structures (124 atoms): 1,357 s on 8 vCPUs (AMD EPYC).", "a stretch of the search for the lowest path, which is many r²SCAN relaxations and elastic bands, in our DFT code (124 atoms): 136 s on one H100.", "a search for single sites' forms with the learned potential PET-MAD-S 1.6, which only proposes structures, 2 runs (124 to 125 atoms): 126 to 643 s each on 4 vCPUs (AMD EPYC).", "r²SCAN relaxations of one site, in our DFT code, 2 runs (124 to 125 atoms): 141 to 258 s each on 8 vCPUs (AMD EPYC, AMD EPYC 9755)."]}